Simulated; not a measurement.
{"title": "Diffusion of Cd through W, by vacancies", "series": ["Cd in elemental metals, on the host's site", "Guests in W, on the host's site"], "method": "Plane-wave PAW DFT in our DFT code, in a neutral periodic cell of the ideal crystal, of fixed size, at 0 K, with no zero-point energy or spin–orbit coupling. The learned potential PET-OMat-S 1.0 proposed starting structures, and gives none of the values. r²SCAN relaxed them with quicker settings: a 2×2×2 k-mesh, a smearing of 0.2 eV, coarser grids, larger cores for a host's late metals, and plane waves that fade out around 390 eV. r²SCAN's energies are single points at those structures, on a 5×5×5 mesh (interpolated from a coarser one) with that cutoff at 390 eV and a search for lower electronic and magnetic states, and are extrapolated from a smearing of 0.1 eV to none. PBEsol, RPBE and optB86b-vdW gave single points on the coarse mesh, with spin only where r²SCAN has moments and with those structures stretched to each one's own lattice, and take r²SCAN's correction for the mesh.", "search": "The potential found 3 forms and tried 18 paths between them. r²SCAN then made 4 relaxations, screened the saddles that could matter by single points, and made 2 climbing-image elastic bands, from bent starts. No saddle's vibrations were calculated. The search allows one vacancy, within 5.0 Å of the guest, and at most one host atom on a wrong site, so it leaves out clusters of vacancies. This is diffusion through the perfect lattice, while in a real film grain boundaries are often much faster.", "definitions": "The migration barrier is the highest saddle of the lowest path found on which the guest can travel without end, over the defect's lowest form. The pair has to travel as a whole, so the vacancy must also get round the guest, or leave it and come back. A binding energy is positive where the two attract. The activation energies are the highest saddle over the lone guest on its site, with and without the cost of making the vacancy, and hold at low temperature while few guests are paired. But where a vacancy costs less than the binding energy, most guests on these sites are paired in equilibrium, so the one with equilibrium vacancies counts from the pair, and equals the migration barrier. Clusters aren't allowed for. A guest that prefers another sort of site has to pay that difference too. A removed host atom joins the host. A relaxation volume is by how much the defect would swell a free crystal, and directions are on the conventional cell's three axes.", "known_errors": "Against measurements, the main method's activation energies were 7% off on average (0.23 eV, and at worst 32% too low, for Pt in Pt) for self-diffusion in 9 metals, and 6% off on average (0.22 eV, and at worst 17% too high, for Al in Zr) for 14 solutes in Ni, W, Ti and Zr. Differences between guests in one host were off by 0.28 eV, which is 74% of their mean size, and 10 of the 11 over 0.3 eV had the right sign. That misses our mark for the differences. The barrier wasn't checked apart from the other terms. In tests, a final mesh 1.6 times as dense moved 9 barriers by 0.01 eV on average (0.4% of their size, and 0.03 eV at most), and 21 vacancies' formation energies by 0.03 eV on average (1.4% of their size, and 0.13 eV at most). Cells of twice the size moved 14 barriers by 0.09 eV on average (3.0% of their size, and 0.39 eV at most), and 12 vacancies' formation energies by 0.07 eV on average (2.3% of their size, and 0.29 eV at most). VASP in our DFT code's place moved 7 barriers by 0.01 eV on average (0.3% of their size, and 0.02 eV at most), and 4 vacancies' formation energies by 0.01 eV on average (0.3% of their size, and 0.02 eV at most). The search can miss a lower path or form. Of 53 routes that a test searched again, twice as hard and with other potentials, 4 ended with a saddle or a resting form over 0.1 eV lower, and 2 with one that much higher, by up to 23% of the barrier. Binding energies are less sure in proportion. The denser mesh moved 7 of them by 0.03 eV on average (9% of their size, and 0.06 eV at most), and the larger cells moved 10 by 0.04 eV (10%, and 0.14 eV at most).", "host": {"name": "W", "structure": "body-centred cubic", "space_group": "Im-3m (229)", "r²SCAN lattice constants, Å": [3.169, 3.169, 3.169], "r²SCAN bulk modulus, GPa": 319, "supercell": "108 sites, at least 13.44 Å from their images"}, "values": {"migration barrier, eV": {"r²SCAN": 2.09, "PBEsol": 1.95, "RPBE": 1.87, "optB86b-vdW": 1.91}, "vacancy's formation energy, eV": {"r²SCAN": 3.61, "PBEsol": 3.41, "RPBE": 3.24, "optB86b-vdW": 3.27}, "activation energy with equilibrium vacancies, eV": {"r²SCAN": 4.99, "PBEsol": 4.72, "RPBE": 4.45, "optB86b-vdW": 4.56}, "binding energy of the lowest pair, eV": {"r²SCAN": 0.7, "PBEsol": 0.64, "RPBE": 0.67, "optB86b-vdW": 0.62}, "activation energy at a fixed concentration of vacancies, eV": {"r²SCAN": 1.38, "PBEsol": 1.31, "RPBE": 1.21, "optB86b-vdW": 1.29}, "r²SCAN binding energy of a pair 4.48 Å apart, partly with the quicker settings, eV": 0.05, "the path's highest hop that moves the guest": {"in which": "the guest moves 2.15 Å", "its top over the lowest pair, eV": {"r²SCAN": 0.56, "PBEsol": 0.47, "RPBE": 0.44, "optB86b-vdW": 0.44}}, "directions": "That barrier is for travel in all three dimensions.", "agreement": "r²SCAN, PBEsol, RPBE and optB86b-vdW put the migration barrier from 1.87 to 2.09 eV, a spread of 11% of r²SCAN's value."}, "rates": {"about": "Each is log₁₀ of a rate in s⁻¹, as ν exp(−E/kT) with that functional's energy. ν is 2.7 THz, the frequency in a sine-shaped well of the limiting hop's r²SCAN height, length and mass. That leaves out the entropy and the number of equivalent hops, which can add two or more decades, and an error of 0.1 eV is 0.75 decades at 400 °C.", "one pair's passages over the highest saddle": {"100 °C": {"r²SCAN": -15.8, "PBEsol": -13.9, "RPBE": -12.9, "optB86b-vdW": -13.3}, "400 °C": {"r²SCAN": -3.2, "PBEsol": -2.2, "RPBE": -1.6, "optB86b-vdW": -1.8}, "800 °C": {"r²SCAN": 2.6, "PBEsol": 3.3, "RPBE": 3.6, "optB86b-vdW": 3.5}}, "one guest atom's, with equilibrium vacancies": {"100 °C": {"r²SCAN": -55.0, "PBEsol": -51.3, "RPBE": -47.6, "optB86b-vdW": -49.2}, "400 °C": {"r²SCAN": -25.0, "PBEsol": -22.9, "RPBE": -20.8, "optB86b-vdW": -21.7}, "800 °C": {"r²SCAN": -11.0, "PBEsol": -9.7, "RPBE": -8.4, "optB86b-vdW": -9.0}}}, "the lowest form, in r²SCAN": {"form": "The guest is on a site of W, 0.3 Å from its centre. Empty site: W (2.4 Å from the guest).", "guest's nearest atoms' distances, Å": {"W": [2.74, 2.74, 2.74, 2.87, 2.87, 2.87, 2.99, 2.99, 2.99, 3.05, 3.33, 3.33, 3.33]}, "guest's Bader charge, e": -0.11, "guest's Bader volume, Å³": 16.4, "guest's moment, μB": 0.0, "relaxation volume, Å³": -2.7, "atoms around the guest (x y z from it, Å)": "W -1.46 -1.46 1.80; W 1.80 -1.46 -1.46; W -1.46 1.80 -1.46; W 1.76 -1.43 1.76; W 1.76 1.76 -1.43; W -1.43 1.76 1.76; W -2.98 0.16 0.16; W 0.17 -2.98 0.16; W 0.17 0.16 -2.98; W 1.76 1.76 1.76; W 0.17 3.32 0.17; W 0.17 0.17 3.32; W 3.32 0.17 0.17"}, "the highest saddle, in r²SCAN": {"on a hop in which": "an atom of W moves 2.67 Å", "that atom's nearest atoms' distances, Å": {"W": [2.66, 2.66, 2.66, 2.71, 2.71, 2.74, 3.25, 3.25], "Cd": [3.08]}, "guest's nearest atoms' distances, Å": {"W": [2.75, 2.75, 2.76, 2.86, 2.86, 2.86, 2.98, 3.03, 3.06, 3.07, 3.08, 3.27, 3.28, 3.29]}, "guest's Bader charge, e": -0.11, "guest's Bader volume, Å³": 15.7, "guest's moment, μB": 0.0, "relaxation volume, Å³": -1.8, "atoms around the guest (x y z from it, Å)": "W -1.49 1.78 -1.49; W 1.76 -1.50 -1.50; W -1.49 -1.50 1.76; W 1.73 -1.48 1.73; W 1.74 1.73 -1.47; W -1.46 1.73 1.75; W 1.73 1.71 1.73; W 0.12 -3.02 0.12; W -3.05 0.15 0.19; W 0.19 0.16 -3.06; W -2.10 -0.82 -2.10; W 0.13 3.26 0.13; W 3.28 0.12 0.13; W 0.13 0.12 3.28"}, "path": {"about": "Energies here are r²SCAN's with the quicker settings, over form A, which is the lowest with the final ones. These hops can be repeated without end, and each round advances the guest by 0.91 Å along [1 1 -1] on average.", "forms": {"A": {"energy, eV": 0.0, "form": "The guest is on a site of W, 0.3 Å from its centre. Empty site: W (2.4 Å from the guest)."}, "B": {"energy, eV": 0.66, "form": "The guest is on a site of W, 0.02 Å from its centre. Empty site: W (4.5 Å from the guest)."}}, "hops": [{"from": "A", "to": "B", "in which": "an atom of W moves 2.67 Å", "top, eV": 2.04}, {"from": "B", "to": "A", "in which": "an atom of W moves 2.67 Å", "top, eV": 2.04}, {"from": "A", "to": "A", "in which": "the guest moves 2.15 Å", "top, eV": 0.53}]}, "run_times": ["r²SCAN relaxation of the perfect supercell, in our DFT code (108 atoms): 88 s on 16 vCPUs (AMD EPYC).", "r²SCAN single points at the full cutoff, on the fine mesh with a search for lower electronic states, and on the coarse mesh, in our DFT code, 2 runs (107 to 108 atoms): 677 to 700 s each on 16 vCPUs (AMD EPYC).", "single points in PBEsol, RPBE, optB86b-vdW, in our DFT code, 2 runs (107 to 108 atoms): 167 to 211 s each on 8 vCPUs (AMD EPYC).", "relaxations of a reference crystal or molecule in each functional, in our DFT code, 4 runs (1 to 2 atoms): 4 to 20 s each on 8 vCPUs (AMD EPYC, AMD EPYC 9755, Intel Xeon 6975P-C).", "a search for forms and paths with the learned potential PET-OMat-S 1.0, which only proposes structures (107 atoms): 148 s on 8 vCPUs (AMD EPYC).", "a stretch of the search for the lowest path, which is many r²SCAN relaxations and elastic bands, in our DFT code (107 atoms): 58 s on one H100.", "r²SCAN single points at the full cutoff, on the fine mesh with a search for lower electronic states, and on the coarse mesh, in our DFT code, 4 runs (107 to 108 atoms): 39 to 47 s each on one H100.", "single points in PBEsol, RPBE, optB86b-vdW, in our DFT code, 2 runs (107 to 108 atoms): 12 to 24 s each on one H100.", "a search for single sites' forms with the learned potential PET-OMat-S 1.0, which only proposes structures, 2 runs (107 to 108 atoms): 42 to 94 s each on 4 vCPUs (AMD EPYC).", "r²SCAN relaxations of one site, in our DFT code, 2 runs (107 to 108 atoms): 142 to 191 s each on 8 vCPUs (AMD EPYC, AMD EPYC 9755)."]}